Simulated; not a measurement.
{"material": "V₃Si on ZnTe(110)", "family": "semiconductors under one contact", "design": {"semiconductor": "ZnTe", "face": "(110)", "contact": "V3Si"}, "name": "V₃Si on ZnTe(110)", "semiconductor": "ZnTe", "semiconductor_face": "(110)", "contact": "V3Si", "contact_structure": "A15", "contact_space_group": "Pm-3n", "spin": "none, so any magnetic order is left out", "terminating_element": null, "segregated_element": null, "method": "Periodic cells of alternating semiconductor and contact, each with two interfaces and its own orientation of the contact, which takes the strain. The learned potential PET-MAD chose each cell's endings and arrangement. Our DFT code then relaxed all but the semiconductor's middle in r²SCAN (PAW, 480 eV). A barrier joins r²SCAN's Fermi level to the bulk's HSE06 band edges through the electrostatic potential in that middle, with spin–orbit coupling in the valence edge. It and the interface energy are means of the cell's two interfaces. The interface energy is against the bulk semiconductor and the strained contact, whose strain energy is the learned potential's, at the chemical potentials given, which are in the middle of any range that is left free, and against the pure element for any added atoms. That with no reservoir has each cell at the potentials that favour it least, of those that the two crystals allow. A relaxation has settled once its forces are under 0.12 eV/Å and the next step promises under 0.03 eV, or once they are under 0.35 eV/Å and two steps have gained under 0.03 eV.", "check_against_measurements": {"summary": "The calculated electron barriers were compared with 84 published values, for cleanly laid metals and a few silicides on 16 semiconductors, and their difference between two semiconductors under one contact was 0.42 eV off (root mean square), or 0.38 eV without two partly finished cases. Diamond, SiC, GaN and ZnO were then set aside, as their barriers had been 0.6 to 1.2 eV off in separate checks of changing the contact, and on the other eleven it was 0.30 eV off, against 0.58 eV for predicting none, with barriers that were 0.16 eV too low on average, and nearly 0.4 eV on ZnS, ZnTe and CdTe. The difference between two contacts on one III–V crystal was worse than predicting none, and so was that between two nitrides or other such compounds on Si or Ge. On Ge, counting a later comparison, six of the seven contacts that were calculated under 0.35 eV measure 0.49 to 0.60. The ordered alloys, InAs, GaSb, AlSb, AlP, BP, BAs, BeTe, CdSe, the polar faces of CdS, compound contacts on any of these but Si and Ge, hole barriers, interface energies and the effect of changing the face are unchecked.", "properties": {"electron barrier": {"bar": "missed, with an error in a change of 0.42 eV, against a bar of 0.40 and 1.50 for predicting no change, once two partly finished cases are counted", "least_change_taken_as_resolved": "0.45 eV"}}, "failed": {"a barrier's change between two contacts on one III–V crystal": "an error in a change of 0.22 eV, against a bar of 0.40 and 0.17 for predicting no change", "a barrier's change between two nitrides or other such compounds on Si or Ge": "an error in a change of 0.36 eV, against a bar of 0.40 and 0.26 for predicting no change"}}, "notes": ["with one cell, the barrier is that of the arrangement found, and another search could give a different one", "every interface is clean and at 0 K; the search lets the outer 3 to 4 Å of each crystal mix, which for a reactive metal can take up most or all of the contact, as that may be only 11 Å thick", "the search is short and can miss the lowest arrangement, and the barriers have no image lowering or band bending", "the k-mesh is shifted to leave out the zone's centre, so states at a band's very edge aren't sampled; a negative barrier means that the Fermi level lies in the band, and its size is rough", "VASP supplied the band edges' small steps from the k-mesh to the true extrema, and the spin–orbit shift"], "electron_barrier_eV": 0.93, "hole_barrier_eV": 1.03, "hse06_band_gap_eV": 1.96, "interface_energy_J_per_m2": 1.3, "interface_energy_with_no_reservoir_J_per_m2": 1.55, "values_are": "means over the cells", "cells_without_a_result": 0, "barrier_standard_error_eV": 0.24, "barrier_standard_error_is": "from the difference between a cell's two interfaces", "chemical_potentials_against_the_elements_eV": {"Zn": -0.57, "Te": -0.57, "V": -0.34, "Si": -1.01}, "cells": [{"contact_face": "(110)", "contact_strains_percent": [6.7, 6.7], "area_angstrom2": 105.8, "formula": "Si21Te50V66Zn46", "electron_barrier_eV": 0.93, "hole_barrier_eV": 1.03, "interface_energy_J_per_m2": 1.3, "rough_electron_barriers_at_the_semiconductors_upper_and_lower_faces_from_the_field_in_its_middle_eV": [0.69, 1.17], "k_mesh": [4, 2, 1], "largest_force_eV_per_angstrom": 0.105, "relaxation_settled": true, "thickest_mixed_layer_angstrom": 0.0, "contact_atoms": 87, "contact_atoms_over_3.6_angstrom_from_the_semiconductors": 51, "structure_from_the_learned_potential": {"lattice_angstrom": [[8.647, 0.0, 0.0], [0.0, 12.229, 0.0], [-3.119, 0.209, 37.977]], "species": ["V", "V", "V", "V", "V", "V", "V", "V", "V", "V", "V", "V", "Si", "Si", "Si", "Si", "Si", "Si", "V", "V", "V", "V", "V", "V", "V", "V", "V", "V", "V", "V", "Te", "Zn", "Te", "Zn", "Te", "Te", "Te", "Te", "Te", "Te", "Zn", "Zn", "Te", "Te", "Zn", "Zn", "Zn", "Te", "Zn", "Te", "Te", "Te", "Zn", "Zn", "Te", "Te", "Te", "Te", "Zn", "Zn", "Zn", "Zn", "Te", "Te", "Te", "Te", "Zn", "Zn", "Zn", "Zn", "Te", "Te", "Te", "Te", "Zn", "Zn", "Zn", "Zn", "Te", "Te", "Te", "Te", "Zn", "Zn", "Zn", "Zn", "Te", "Te", "Te", "Te", "Zn", "Zn", "Zn", "Zn", "Te", "Te", "Te", "Te", "Zn", "Zn", "Zn", "Zn", "Zn", "Te", "Te", "Te", "Zn", "Zn", "Zn", "Te", "Zn", "Zn", "Te", "Zn", "Te", "Te", "Te", "Zn", "Te", "Zn", "Zn", "Zn", "Zn", "Te", "Te", "Te", "Si", "Si", "Si", "V", "V", "V", "V", "V", "V", "V", "V", "V", "V", "V", "V", "V", "V", "V", "V", "V", "V", "Si", "Si", "Si", "Si", "Si", "Si", "V", "V", "V", "V", "V", "V", "V", "V", "V", "V", "V", "V", "V", "V", "V", "V", "V", "V", "Si", "Si", "Si", "Si", "Si", "Si", "V", "V", "V", "V", "V", "V"], "cartesian_positions_angstrom": [[0.243, 8.175, -16.819], [4.544, 2.043, -16.756], [3.094, 4.1, -16.767], [1.669, 6.122, -16.787], [7.464, 10.235, -16.774], [6.03, 0.023, -16.734], [4.498, 6.631, -15.958], [4.643, 9.73, -15.945], [1.58, 10.636, -15.924], [7.494, 5.68, -15.907], [1.725, 1.591, -15.852], [7.422, 2.534, -15.836], [5.255, 4.052, -15.375], [6.772, 8.217, -15.404], [2.341, 8.134, -15.381], [0.959, 4.104, -15.335], [3.938, 0.088, -15.216], [8.132, 0.003, -15.202], [3.032, 5.698, -14.373], [6.106, 10.653, -14.361], [6.022, 1.426, -14.311], [3.136, 2.666, -14.305], [0.226, 6.734, -14.283], [0.217, 9.635, -14.273], [6.002, 6.207, -14.023], [3.13, 10.178, -13.998], [4.539, 8.224, -13.928], [1.777, 12.169, -13.91], [7.38, 4.044, -13.814], [0.358, 2.062, -13.712], [4.746, 4.303, -12.727], [8.041, 11.727, -12.691], [1.092, 4.637, -12.678], [4.604, 11.938, -12.57], [6.912, 8.397, -12.522], [2.106, 8.136, -12.467], [7.043, 1.937, -11.843], [2.423, 1.476, -11.848], [4.381, 10.751, -9.956], [0.003, 10.852, -9.956], [2.146, 9.316, -9.801], [6.567, 9.294, -9.71], [8.631, 4.694, -9.588], [4.261, 4.626, -9.575], [2.103, 3.157, -9.446], [6.482, 3.263, -9.384], [4.326, 12.138, -7.64], [2.165, 7.752, -7.645], [8.635, 12.168, -7.61], [6.495, 7.696, -7.617], [6.474, 1.448, -7.529], [2.162, 1.426, -7.517], [4.307, 6.203, -7.497], [0.028, 6.201, -7.484], [0.0, 10.701, -5.405], [0.0, 4.586, -5.405], [4.324, 10.701, -5.405], [4.324, 4.586, -5.405], [2.162, 3.057, -5.405], [2.162, 9.172, -5.405], [6.486, 3.057, -5.405], [6.486, 9.172, -5.405], [2.162, 1.529, -3.243], [2.162, 7.643, -3.243], [6.486, 1.529, -3.243], [6.486, 7.643, -3.243], [4.324, 6.115, -3.243], [4.324, 0.0, -3.243], [0.0, 6.115, -3.243], [0.0, 0.0, -3.243], [4.324, 4.586, -1.081], [4.324, 10.701, -1.081], [0.0, 4.586, -1.081], [0.0, 10.701, -1.081], [6.486, 9.172, -1.081], [6.486, 3.057, -1.081], [2.162, 9.172, -1.081], [2.162, 3.057, -1.081], [6.486, 7.643, 1.081], [6.486, 1.529, 1.081], [2.162, 7.643, 1.081], [2.162, 1.529, 1.081], [0.0, 0.0, 1.081], [0.0, 6.115, 1.081], [4.324, 0.0, 1.081], [4.324, 6.115, 1.081], [0.0, 10.701, 3.243], [0.0, 4.586, 3.243], [4.324, 10.701, 3.243], [4.324, 4.586, 3.243], [2.162, 3.057, 3.243], [2.162, 9.172, 3.243], [6.486, 3.057, 3.243], [6.486, 9.172, 3.243], [2.162, 1.529, 5.405], [2.162, 7.643, 5.405], [6.486, 1.529, 5.405], [6.486, 7.643, 5.405], [4.324, 6.115, 5.405], [4.324, 0.0, 5.405], [0.0, 6.115, 5.405], [0.0, 0.0, 5.405], [6.446, 3.111, 7.496], [0.049, 10.61, 7.525], [4.295, 4.59, 7.544], [8.642, 4.579, 7.561], [2.143, 3.063, 7.567], [6.462, 9.208, 7.564], [2.251, 9.081, 7.6], [4.304, 10.71, 7.612], [8.621, 0.304, 9.215], [0.206, 6.489, 9.29], [6.352, 1.447, 9.523], [4.364, 6.236, 9.567], [6.584, 7.642, 9.841], [2.088, 1.58, 9.866], [2.305, 7.802, 9.896], [4.194, 11.984, 9.934], [4.346, 4.529, 11.674], [5.897, 2.257, 11.91], [4.176, 12.024, 12.309], [1.481, 1.787, 12.479], [6.808, 7.666, 12.495], [2.095, 10.38, 13.142], [6.542, 10.494, 13.145], [0.74, 6.235, 13.14], [7.874, 2.302, 13.492], [4.955, 6.354, 13.535], [3.686, 2.178, 13.6], [2.88, 4.617, 14.014], [5.86, 3.872, 14.044], [0.044, 12.13, 14.082], [5.759, 0.801, 14.104], [3.0, 7.883, 14.077], [8.617, 8.816, 14.089], [7.138, 6.331, 14.927], [5.732, 8.375, 14.944], [2.886, 0.223, 14.978], [4.325, 10.431, 14.962], [8.62, 4.279, 14.986], [1.457, 2.268, 15.005], [1.518, 6.933, 15.659], [7.314, 11.007, 15.701], [1.334, 9.844, 15.7], [4.22, 5.751, 15.722], [7.155, 1.7, 15.769], [4.408, 2.855, 15.769], [2.16, 4.312, 16.459], [5.057, 0.235, 16.467], [7.917, 8.38, 16.439], [0.718, 0.221, 16.481], [6.472, 4.312, 16.474], [3.586, 8.38, 16.45], [8.612, 5.818, 17.17], [2.86, 1.734, 17.218], [5.735, 9.898, 17.164], [0.041, 2.823, 17.219], [2.922, 10.953, 17.166], [5.795, 6.879, 17.171], [5.757, 2.264, 18.095], [8.644, 10.421, 18.052], [2.87, 6.34, 18.043], [7.206, 0.227, 18.084], [1.433, 8.385, 18.036], [4.315, 4.298, 18.07], [7.228, 4.828, 18.89], [1.439, 0.75, 18.911], [4.344, 8.912, 18.866], [1.42, 3.779, 18.902], [4.314, 11.95, 18.889], [7.184, 7.861, 18.864], [3.591, 2.259, 19.659], [6.476, 10.418, 19.598], [0.696, 6.334, 19.59], [7.92, 2.265, 19.651], [2.183, 10.442, 19.597], [5.05, 6.347, 19.604], [5.726, 3.765, 20.319], [8.639, 11.946, 20.375], [2.852, 7.849, 20.264], [5.783, 0.742, 20.368], [0.029, 8.927, 20.28], [2.914, 4.85, 20.297]]}, "structure_relaxed_in_r2scan": {"lattice_angstrom": [[8.647, 0.0, 0.0], [0.0, 12.229, 0.0], [-3.123, 0.216, 37.981]], "species": ["V", "V", "V", "V", "V", "V", "V", "V", "V", "V", "V", "V", "Si", "Si", "Si", "Si", "Si", "Si", "V", "V", "V", "V", "V", "V", "V", "V", "V", "V", "V", "V", "Te", "Zn", "Te", "Zn", "Te", "Te", "Te", "Te", "Te", "Te", "Zn", "Zn", "Te", "Te", "Zn", "Zn", "Zn", "Te", "Zn", "Te", "Te", "Te", "Zn", "Zn", "Te", "Te", "Te", "Te", "Zn", "Zn", "Zn", "Zn", "Te", "Te", "Te", "Te", "Zn", "Zn", "Zn", "Zn", "Te", "Te", "Te", "Te", "Zn", "Zn", "Zn", "Zn", "Te", "Te", "Te", "Te", "Zn", "Zn", "Zn", "Zn", "Te", "Te", "Te", "Te", "Zn", "Zn", "Zn", "Zn", "Te", "Te", "Te", "Te", "Zn", "Zn", "Zn", "Zn", "Zn", "Te", "Te", "Te", "Zn", "Zn", "Zn", "Te", "Zn", "Zn", "Te", "Zn", "Te", "Te", "Te", "Zn", "Te", "Zn", "Zn", "Zn", "Zn", "Te", "Te", "Te", "Si", "Si", "Si", "V", "V", "V", "V", "V", "V", "V", "V", "V", "V", "V", "V", "V", "V", "V", "V", "V", "V", "Si", "Si", "Si", "Si", "Si", "Si", "V", "V", "V", "V", "V", "V", "V", "V", "V", "V", "V", "V", "V", "V", "V", "V", "V", "V", "Si", "Si", "Si", "Si", "Si", "Si", "V", "V", "V", "V", "V", "V"], "cartesian_positions_angstrom": [[0.23, 8.158, -16.817], [4.57, 2.039, -16.737], [3.101, 4.095, -16.763], [1.678, 6.113, -16.811], [7.449, 10.205, -16.797], [6.057, 0.015, -16.727], [4.5, 6.637, -15.948], [4.612, 9.694, -15.954], [1.606, 10.629, -15.922], [7.474, 5.65, -15.877], [1.734, 1.584, -15.862], [7.442, 2.515, -15.846], [5.262, 4.035, -15.386], [6.766, 8.214, -15.42], [2.329, 8.117, -15.39], [0.954, 4.092, -15.365], [3.966, 0.033, -15.26], [8.166, -0.049, -15.212], [3.011, 5.668, -14.442], [6.126, 10.628, -14.403], [6.065, 1.335, -14.409], [3.068, 2.744, -14.309], [0.223, 6.735, -14.28], [0.18, 9.574, -14.311], [6.02, 6.24, -14.011], [3.065, 10.14, -13.985], [4.518, 8.252, -13.932], [1.816, 12.181, -13.985], [7.359, 4.034, -13.792], [0.355, 2.046, -13.709], [4.746, 4.354, -12.736], [8.147, 11.685, -12.688], [1.107, 4.617, -12.699], [4.582, 11.958, -12.623], [6.862, 8.424, -12.476], [2.104, 8.156, -12.397], [6.996, 1.89, -11.899], [2.417, 1.428, -11.894], [4.4, 10.788, -9.948], [0.016, 10.876, -9.925], [2.167, 9.344, -9.829], [6.574, 9.317, -9.736], [8.593, 4.696, -9.591], [4.248, 4.621, -9.588], [2.072, 3.209, -9.368], [6.465, 3.233, -9.413], [4.337, 12.128, -7.654], [2.162, 7.758, -7.646], [8.631, 12.178, -7.617], [6.487, 7.708, -7.621], [6.47, 1.456, -7.514], [2.167, 1.424, -7.497], [4.302, 6.211, -7.508], [0.018, 6.209, -7.492], [0.0, 10.701, -5.405], [0.0, 4.586, -5.405], [4.324, 10.701, -5.405], [4.324, 4.586, -5.405], [2.162, 3.057, -5.405], [2.162, 9.172, -5.405], [6.486, 3.057, -5.405], [6.486, 9.172, -5.405], [2.162, 1.529, -3.243], [2.162, 7.643, -3.243], [6.486, 1.529, -3.243], [6.486, 7.643, -3.243], [4.324, 6.115, -3.243], [4.324, 0.0, -3.243], [0.0, 6.115, -3.243], [0.0, 0.0, -3.243], [4.324, 4.586, -1.081], [4.324, 10.701, -1.081], [0.0, 4.586, -1.081], [0.0, 10.701, -1.081], [6.486, 9.172, -1.081], [6.486, 3.057, -1.081], [2.162, 9.172, -1.081], [2.162, 3.057, -1.081], [6.486, 7.643, 1.081], [6.486, 1.529, 1.081], [2.162, 7.643, 1.081], [2.162, 1.529, 1.081], [0.0, 0.0, 1.081], [0.0, 6.115, 1.081], [4.324, 0.0, 1.081], [4.324, 6.115, 1.081], [0.0, 10.701, 3.243], [0.0, 4.586, 3.243], [4.324, 10.701, 3.243], [4.324, 4.586, 3.243], [2.162, 3.057, 3.243], [2.162, 9.172, 3.243], [6.486, 3.057, 3.243], [6.486, 9.172, 3.243], [2.162, 1.529, 5.405], [2.162, 7.643, 5.405], [6.486, 1.529, 5.405], [6.486, 7.643, 5.405], [4.324, 6.115, 5.405], [4.324, 0.0, 5.405], [0.0, 6.115, 5.405], [0.0, 0.0, 5.405], [6.446, 3.1, 7.531], [0.04, 10.622, 7.522], [4.296, 4.593, 7.538], [8.64, 4.584, 7.559], [2.143, 3.057, 7.594], [6.447, 9.228, 7.565], [2.247, 9.082, 7.602], [4.289, 10.713, 7.602], [8.6, 0.352, 9.188], [0.18, 6.509, 9.273], [6.296, 1.407, 9.515], [4.37, 6.276, 9.546], [6.58, 7.684, 9.84], [2.07, 1.593, 9.845], [2.288, 7.808, 9.886], [4.141, 11.907, 9.997], [4.38, 4.572, 11.662], [6.01, 2.338, 11.88], [4.163, 12.073, 12.364], [1.489, 1.96, 12.438], [6.746, 7.668, 12.518], [2.13, 10.374, 13.141], [6.567, 10.502, 13.138], [0.755, 6.229, 13.128], [7.907, 2.276, 13.503], [4.961, 6.308, 13.57], [3.723, 2.154, 13.593], [2.884, 4.617, 13.998], [5.863, 3.81, 14.02], [0.093, 12.12, 14.1], [5.819, 0.809, 14.118], [3.016, 7.891, 14.092], [8.626, 8.793, 14.091], [7.155, 6.336, 14.925], [5.729, 8.347, 14.939], [2.873, 0.21, 14.981], [4.339, 10.385, 14.997], [8.626, 4.261, 14.983], [1.471, 2.25, 14.977], [1.5, 6.895, 15.661], [7.308, 10.97, 15.712], [1.357, 9.841, 15.698], [4.223, 5.765, 15.768], [7.17, 1.716, 15.776], [4.377, 2.836, 15.793], [2.159, 4.304, 16.466], [5.074, 0.225, 16.489], [7.934, 8.375, 16.461], [0.723, 0.201, 16.509], [6.465, 4.298, 16.48], [3.565, 8.359, 16.481], [8.633, 5.786, 17.174], [2.876, 1.718, 17.226], [5.734, 9.911, 17.19], [0.023, 2.833, 17.23], [2.929, 10.944, 17.182], [5.794, 6.857, 17.19], [5.763, 2.26, 18.098], [8.637, 10.413, 18.062], [2.872, 6.328, 18.058], [7.22, 0.223, 18.109], [1.431, 8.366, 18.059], [4.31, 4.287, 18.061], [7.219, 4.814, 18.902], [1.441, 0.76, 18.925], [4.345, 8.889, 18.881], [1.427, 3.772, 18.908], [4.322, 11.938, 18.908], [7.179, 7.856, 18.881], [3.59, 2.248, 19.653], [6.468, 10.408, 19.601], [0.695, 6.314, 19.588], [7.933, 2.276, 19.647], [2.178, 10.441, 19.59], [5.044, 6.336, 19.609], [5.729, 3.758, 20.315], [8.634, 11.945, 20.362], [2.841, 7.859, 20.275], [5.798, 0.746, 20.361], [0.022, 8.885, 20.284], [2.908, 4.832, 20.308]]}}], "notes_on_the_results": {"notes": ["the search could add or remove atoms at the chemical potentials given, as if from a reservoir, and the interface energy includes what that gained; had the two crystals been their only source, with pure elements left over, the same cells would give 1.55 J/m², or less if those elements reacted in turn", "the calculated gap is 0.2 to 0.4 eV narrower than the measured one"]}, "run_times": ["structure search with the learned potential PET-MAD (183 atoms): 1,246 s on 16 vCPUs (AMD EPYC).", "r²SCAN relaxation in our DFT code (183 atoms): 196 s on 60 vCPUs (Intel Xeon).", "r²SCAN single point in our DFT code (183 atoms): 346 s on 60 vCPUs (AMD EPYC)."]}